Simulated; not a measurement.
{"formula": "Li4Dy3YS8", "space_group": "R-3m", "property": "electric field gradients and quadrupole couplings", "method": {"name": "r²SCAN", "program": "our DFT code", "known_error": "In our tests on 74 crystals, 83 quadrupole couplings of various elements lay typically 10% from the measured ones, and within 25% four times in five, though small ones can be far off."}, "notes": ["The gradients are for atoms at rest. Vzz is the tensor's principal value of largest size. A coupling is the size of eQVzz/h, for the isotope's tabulated quadrupole moment Q (Stone, IAEA, INDC(NDS)-0833, 2021). A site's number counts its element's sites in the structure's order.", "Any hyperfine field from the 4f moments of Dy is left out.", "The remaining notes are on the crystal's structure and ground state.", "Dy is calculated as trivalent, with its 4f electrons held in the core, so their moment and levels are left out. Its PAW file is pslibrary's, regenerated with an added f projector that was set by agreement with VASP.", "The gap in r²SCAN is usually too narrow, but the 4f levels that are left out, above all Pr's and Tb's, can really lie inside a wide gap, and make the real one narrower still."], "structure": {"cell": {"a": 7.809, "c": 18.514}, "sites": [["Li", "3a", 0, 0, 0], ["Li", "9e", 0.5, 0, 0], ["Dy", "9d", 0.5, 0, 0.5], ["Y", "3b", 0, 0, 0.5], ["S", "6c", 0, 0, 0.2498], ["S", "18h", 0.1665, 0.8335, 0.0835]], "relaxed_in": "r²SCAN", "starting_structure": "a calculated one from the Alexandria database"}, "values": {"sites": {"Li1": {"Vzz_1e21_V_per_m2": 0.024, "asymmetry": 0.0, "Vzz_axis": "along c", "isotope": "7Li", "quadrupole_coupling_size_MHz": 0.023, "highest_NQR_line_MHz": 0.011}, "Li2": {"Vzz_1e21_V_per_m2": 0.024, "asymmetry": 0.03, "Vzz_axis": "along c", "isotope": "7Li", "quadrupole_coupling_size_MHz": 0.023, "highest_NQR_line_MHz": 0.012}, "Dy": {"Vzz_1e21_V_per_m2": null}, "Y": {"Vzz_1e21_V_per_m2": 1.03, "asymmetry": 0.0}, "S1": {"Vzz_1e21_V_per_m2": -0.3, "asymmetry": 0.0, "isotope": "33S", "quadrupole_coupling_size_MHz": 0.497, "highest_NQR_line_MHz": 0.249}, "S2": {"Vzz_1e21_V_per_m2": -0.29, "asymmetry": 0.35, "isotope": "33S", "quadrupole_coupling_size_MHz": 0.488, "highest_NQR_line_MHz": 0.249}}}, "ground_state": {"method": "r²SCAN", "program": "our DFT code", "energy_above_hull_meV_per_atom": 0, "magnetic_order_without_4f_moments": "none"}, "notes_on_the_results": {"notes": ["In 10²¹ V/m², Vzz comes out as +2.09 (asymmetry 0.03) at Dy. That isn't given as a value, since the 4f electrons are frozen as a round shell, which leaves out their own gradient."]}, "run_times": {"this_property": ["Our DFT code, r²SCAN single point with electric field gradients (16 atoms, 5×5×5 k-mesh): 11 s on 4 vCPUs (Intel Xeon)."]}}